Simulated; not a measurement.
{"formula": "AgNiTe4", "space_group": "P2/m", "property": "Bader charges", "method": {"name": "r²SCAN+rVV10, with Bader's analysis of the density", "program": "our DFT code", "known_error": "In our tests on over 100 crystals, our DFT code's and VASP's mean charges of an element differed by 0.01 e in the median, and by about 0.3 e at most, in perchlorates, where our DFT code's match a calculation with all the electrons."}, "notes": ["Sites are numbered by element in the order of the structure's list, and are given only where an element's atoms differ by 0.05 e or more.", "A Bader charge is not an oxidation state: in a salt it's usually smaller, and in an alloy it also counts how the atoms share the space.", "Our own script averages the atoms' charges, and gives any maximum of the density on a bond between two like atoms of a non-metal or metalloid to those atoms.", "Electrons between the atoms, as in an electride, count as an atom's unless the density has a maximum there.", "The values leave out spin–orbit coupling."], "structure": {"cell": {"a": 5.104, "b": 3.983, "c": 7.264, "beta": 91.77}, "sites": [["Ag", "1a", 0, 0, 0], ["Ni", "1f", 0, 0.5, 0.5], ["Te", "2m", 0.2716, 0, 0.3687], ["Te", "2n", 0.2645, 0.5, 0.807]], "relaxed_in": "r²SCAN+rVV10", "starting_structure": "a calculated one from the Alexandria database"}, "values": {"mean_charges_e": {"Ag": 0.11, "Ni": 0.1, "Te": -0.05}, "charges_of_unlike_sites_e": {"Te1": 0.03, "Te2": -0.13}, "mean_basin_volumes_Å3": {"Ag": 19.8, "Ni": 12.8, "Te": 28.7}}, "ground_state": {"method": "r²SCAN+rVV10", "program": "our DFT code", "energy_above_hull_meV_per_atom": 45, "magnetic_order": "none"}, "run_times": {"this_property": ["Our DFT code, r²SCAN+rVV10 single point with Bader charges (6 atoms, 630 k-points): 16 s on 16 vCPUs (AMD EPYC)."]}}